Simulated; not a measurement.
{"formula": "Ba3Lu4O9", "space_group": "R3", "property": "point defect", "of": {"defect": "Lu on Ba's site", "site": ["Ba", "3a", 0, 0, 0.1617]}, "method": {"name": "r²SCAN supercell at one k-point, searched from several starting structures in PBEsol, corrected for its size, and set against HSE06's band edges, with the energies of the states that are stable or nearly so from a larger supercell of 176 atoms", "program": "VASP 6.6.1, with our DFT code for the band edges and the permittivity, and pydefect 0.10.1 for the correction", "known_error": "This sort of defect wasn't checked systematically, but donors' levels deeper than 0.1 eV were 0.4 eV from measured ones on average, and anion vacancies' 0.6 eV; formation energies were 0.5 eV off for Schottky and Frenkel pairs, nearly all in halides, and a like calculation of neutral oxygen vacancies was 0.8 eV off; those tests had no larger supercell."}, "notes": ["The remaining notes are on the crystal's structure and ground state.", "The gap in r²SCAN is typically 20 to 30% too narrow, by our tests."], "caution": "Some of these results are doubtful; see the notes after them.", "structure": {"cell": {"a": 5.999, "c": 24.866}, "sites": [["Ba", "3a", 0, 0, 0], ["Ba", "3a", 0, 0, 0.1617], ["Ba", "3a", 0, 0, 0.5829], ["Lu", "3a", 0, 0, 0.2987], ["Lu", "3a", 0, 0, 0.4233], ["Lu", "3a", 0, 0, 0.7373], ["Lu", "3a", 0, 0, 0.8623], ["O", "9b", 0.0009, 0.5412, 0.5808], ["O", "9b", 0.0137, 0.443, 0.0247], ["O", "9b", 0.1134, 0.7646, 0.4683]], "relaxed_in": "r²SCAN", "starting_structure": "a calculated one from the Materials Project"}, "values": {"host_band_gap_eV": 5.0, "stable_charges": [1, -1], "further_charges_may_be_stable": true, "transition_levels": [{"charges": "+1/-1", "above_valence_band_eV": 4.9, "below_conduction_band_eV": 0.1}], "formation_energy_with_fermi_level_at_valence_band_top_eV": {"+1": -3.16, "-1": 6.64}, "formation_energy_with_fermi_level_in_mid_gap_eV": -0.66, "growth_for_these_energies": {"favours_the_defect": "most", "chemical_potentials_from_elements_at_0_K_eV": {"Lu": -1.09, "Ba": 0.0}, "in_equilibrium_with": ["elemental Ba", "solid BaLu₂O₄ from the Materials Project"]}, "opposite_growth": {"chemical_potentials_from_elements_at_0_K_eV": {"Lu": -8.16, "Ba": -4.42}, "in_equilibrium_with": ["O₂ gas at 1000 K and 1 bar", "solid BaO from the Materials Project"], "adds_to_formation_energy_eV": 2.65}}, "ground_state": {"method": "r²SCAN", "program": "our DFT code", "energy_above_hull_meV_per_atom": 0, "magnetic_order": "none"}, "notes_on_the_results": {"notes": ["Charges from +1 to −1 were calculated, in a supercell of 64 atoms whose images lie 10.8 Å apart. There, at one mean-value k-point, away from Γ, VASP relaxed 46 defect structures with PBEsol, and then, with r²SCAN, the best at each charge that the defect held. A relaxation stops, often at its first step in the second functional, once it is predicted to gain under 4 meV more in the first or 8 meV in the second, and that gain is counted. One that runs out of steps may have up to 50 meV left. The size correction (after Kumagai and Oba) uses a static permittivity of 19 to 45 by axis. Each of three sites of Ba had its own search through the charges. The numbers here are for the site Ba2, on which the defect costs least in r²SCAN, to within 0.05 eV, at a charge of 0.", "Aligned by the mean electrostatic potential, HSE06's valence-band top lies 0.93 eV below r²SCAN's, and its conduction-band bottom 0.14 eV above r²SCAN's, whose gap is 3.92 eV with the supercell's settings. Unless it is said below, a deep level stays put while those edges move, so its depth changes by that edge's shift.", "With r²SCAN, VASP also relaxed the states that are stable or nearly so in a larger supercell, of 176 atoms whose images lie 15.0 Å apart, and corrected them likewise. That changed their energies by +0.08 eV at +1, +0.23 eV at 0, +0.19 eV at 0 with the electron trapped and +0.20 eV at −1. The results include those changes, while the structures and any other state's energy are the first cell's. Counting from the valence-band top, the first cell alone gave (+1/0) at 4.56 eV.", "The level (+1/−1) is where those two charges cross, but the charge 0 may be stable between them, since the search for a trapped electron found only one that has at most a quarter of its orbital on any one atom, and whose depth this method can't give. Such a carrier can still be a small polaron that one atom shares with its neighbours. By r²SCAN or r²SCAN+rVV10, with the self-interaction taken out, most that we examined had over two thirds of their orbital on seven atoms. The charge of −1 may not be stable at all, since the state at a charge of 0 may lie lower.", "At a charge of +1, it has 6 O at 2.31 Å, where Ba had 6 O at 2.72 to 2.76 Å, and lies 0.3 Å off the site, and 6 O atoms have moved 0.5 to 0.7 Å off their sites. At a charge of −1, it has 5 O at 2.27 to 2.51 Å, where Ba had 6 O at 2.72 to 2.76 Å (of which 1 O is now 3.89 Å away), and lies 0.4 Å off the site, and 4 O atoms have moved 0.6 to 0.8 Å off their sites.", "The levels on the other sites are only for information, and are from r²SCAN's energies in the first supercell, counted from HSE06's valence-band top. On Ba1 it costs 0.02 eV more in mid-gap, and has (+1/−1) unsettled at 4.83 eV. On Ba3 it costs 1.49 eV more in mid-gap, and has (+1/0) at 4.21 eV, though that isn't settled. On Ba3 the levels aren't settled, since at a charge of −2 and −3 the whole cell rearranged. Started from the same rearrangement, the perfect supercell gains nothing that matters in PBEsol, so the rearrangement is the defect's own, and reaches too far for this cell. So a lower state on another site may have been missed.", "These further numbers aren't settled. A state at a charge of 0 isn't counted, since a carrier might trap itself more deeply. If it is counted, then by r²SCAN's own states, at +1, 0 and −1, the metastable (+1/0) lies 0.04 eV below the conduction-band bottom. At a charge of 0 the search for a trapped electron found one that is bound by 0.40 eV, but only 19% of it lies on its leading atom. The distortion that traps the electron costs 1.71 eV, so that its light would peak at 2.88 eV.", "O₂ is taken as no richer than at 1000 K and 1 bar, and all else is at 0 K. With the Fermi level less than 3.16 eV above the valence-band top its energy is below zero, so it would form until it had pushed the Fermi level back.", "The level (+1/−1) lies so near the conduction-band bottom that the charge −1 may not be stable. This Lu has its usual valence at a charge of +1, so at −1 the last electrons may be trapped on the host's atoms beside it. Only the nearest neighbours are listed, so longer bonds may be left out. An element's sites are numbered in the order in which the structure lists them. HSE06 often makes so wide a gap too narrow, by a few tenths of an eV or, in the widest, by over 2 eV, so levels may lie further from one edge or both than is given, and one just inside the true gap may be missed. The edges' error also passes into the formation energies of charged states, and of those with a shallow or localised carrier."]}, "run_times": {"this_property": ["Our DFT code, r²SCAN single point (16 atoms, 49 k-points): 20 s on 4 vCPUs (Intel Xeon Platinum 8124M).", "Our DFT code, HSE06 single point with band energies (16 atoms, 25 k-points, bands at 5 k-points): 68 s on 16 vCPUs (AMD EPYC).", "Our DFT code, r²SCAN single point with band energies (16 atoms, 81 k-points, bands at 4 k-points): 38 s on 4 vCPUs (Intel Xeon Platinum 8175M).", "Our DFT code, r²SCAN DFPT Γ-point phonons, permittivity and Born charges with their ground state (16 atoms, 49 k-points, further k-points of its own for the field's response): 44 s on 16 vCPUs (AMD EPYC).", "pydefect, finite-size charge corrections, 64 runs: 2 to 5 s each on 4 vCPUs, summing to 2.6 min.", "Its runs, timed or not, include those on the perfect crystal, and any on an element, but not those behind its hull of competing phases."]}}